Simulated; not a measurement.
{"formula": "Ac4BCl5", "space_group": "Immm", "property": "band gap", "method": {"name": "HSE06, without phonons or spin–orbit coupling, but for the values that name the coupling", "program": "dft", "known_error": "In our tests HSE06 closed several narrow gaps, of up to 0.3 eV, and an optical one of 0.75 eV. A zero can also be false where the real crystal has a lower symmetry."}, "notes": ["The calculation keeps the crystal's symmetry, so it could miss a gap that needs orbitals or charges to order, or atoms to pair."], "caution": "The crystal's structure or ground state is in some doubt; see the notes after the results.", "values": {"band_gap_eV": 0.0, "band_gap_with_spin_orbit_eV": 0.0}, "structure": {"cell": {"a": 4.324, "b": 8.295, "c": 17.12}, "sites": [["Ac", "4g", 0, 0.2719, 0], ["Ac", "4i", 0, 0, 0.334], ["B", "2c", 0.5, 0.5, 0], ["Cl", "2b", 0, 0.5, 0.5], ["Cl", "8l", 0, 0.2331, 0.1745]], "relaxed_in": "r²SCAN+rVV10", "starting_structure": "a guess, made by putting other elements into a known structure and scaling its cell"}, "ground_state": {"method": "r²SCAN+rVV10", "program": "dft", "energy_above_hull_meV_per_atom": 132, "band_gap_eV": 0.0, "band_gap_with_spin_orbit_eV": 0.0, "magnetic_order": "none"}, "notes_on_the_results": {"notes": ["When HSE06 is made self-consistent with spin–orbit coupling, there is still no gap.", "The remaining notes are on the crystal's structure and ground state.", "The crystal's relaxation moved far from the starting structure.", "The crystal's relaxation began in space group C2/m with 10 atoms in the primitive cell, and ended within 0.03 Å of the higher symmetry of space group Immm."]}, "run_times": {"this_property": ["HSE06 single point with band energies (10 atoms, 80 k-points, bands at 10 k-points): 49 s on 32 vCPUs (Intel Xeon).", "r²SCAN+SOC single point with band energies (10 atoms, 80 k-points, with a search for the band edges over many further k-points): 11 min on 16 vCPUs (Intel Xeon).", "HSE06+SOC single point with band energies (10 atoms, 80 k-points, bands at 2 k-points): 2.2 h on 32 vCPUs (AMD EPYC).", "r²SCAN single point, 2 runs (10 atoms): 20 s (40 k-points) and 63 s (288 k-points) on 4 vCPUs (Intel Xeon).", "r²SCAN single point with band energies (10 atoms, 135 k-points, bands at 123 k-points): 30 s on 16 vCPUs (Intel Xeon).", "Together these used 75 vCPU-hours."]}}